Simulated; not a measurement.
{"formula": "TlHgAsS3", "space_group": "Cmce", "property": "effective masses", "method": {"name": "r²SCAN+rVV10 without spin–orbit coupling or phonons, as the bare bands' conductivity masses, averaged over each edge's carriers at 300 K", "program": "The DFT code and BoltzTraP2 26.3.1", "known_error": "In our tests against HSE06 with spin–orbit coupling, r²SCAN's mean masses were 8% off for the electrons of 12 semiconductors and 13% off for the holes of nine, which were mostly too light."}, "notes": ["A carrier's mass is the harmonic mean over directions.", "The distance to the next band is the least at one k-point, among the states within 0.1 eV of the edge.", "Spin–orbit coupling on its heavy atoms can change the masses markedly.", "Coordinates of k are in the reciprocal axes of the conventional cell.", "The remaining notes are on the crystal's structure and ground state.", "The gap in r²SCAN+rVV10 is typically 20 to 30% too narrow, by our tests."], "caution": "The crystal's structure or ground state is in some doubt; see the notes after the results.", "values": {"electron_mass_mₑ": 0.49, "electron_masses_by_direction_mₑ": {"along c": 0.24, "along a": 0.9, "along b": 1.1}, "electron_density_of_states_mass_mₑ": 0.61, "effective_density_of_conduction_states_at_300_K_per_cm3": 1.2e+19, "conduction_bottom_at": "Γ", "distance_to_the_next_conduction_band_eV": 0.31, "hole_mass_mₑ": 1.5, "hole_masses_by_direction_mₑ": {"along a": 0.93, "along c": 1.9, "along b": 2.6}, "hole_density_of_states_mass_mₑ": 2.1, "effective_density_of_valence_states_at_300_K_per_cm3": 7.9e+19, "valence_top_at": "near k = (0, 1, 0.17)", "distance_to_the_next_valence_band_eV": 0.0}, "structure": {"cell": {"a": 8.156, "b": 9.096, "c": 16.223}, "sites": [["Tl", "8f", 0, 0.1627, 0.0498], ["Hg", "8e", 0.25, 0.3313, 0.25], ["As", "8f", 0, 0.0768, 0.3917], ["S", "8f", 0, 0.1403, 0.2591], ["S", "16g", 0.2191, 0.0774, 0.606]], "relaxed_in": "r²SCAN+rVV10", "starting_structure": "a measured one from the Crystallography Open Database"}, "ground_state": {"method": "r²SCAN+rVV10", "program": "dft", "energy_above_hull_meV_per_atom": 1, "magnetic_order": "none"}, "notes_on_the_results": {"notes": ["The remaining notes are on the crystal's structure and ground state.", "Learned potentials relaxed some other structures of this formula and put them higher, and DFT didn't calculate them, so one may still be lower."]}, "run_times": {"this_property": ["r²SCAN+rVV10 single point with band energies, 6 runs (24 atoms, 16 k-points): from 12 s (bands at 27 k-points) to 62 s (bands at 253 k-points) on 16 vCPUs (AMD EPYC), summing to 4.6 min.", "r²SCAN+rVV10 single point with band energies (24 atoms, 16 k-points, bands at 1 k-point): 28 s on 4 vCPUs (AMD EPYC).", "BoltzTraP2, band interpolation and Boltzmann transport (24 atoms, 7 bands, 656 irreducible k-points): 16 s on 4 vCPUs (AMD EPYC).", "Together these used 76 vCPU-minutes."]}}